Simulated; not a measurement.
{"formula": "Cr3Si", "space_group": "Pm-3n", "property": "altermagnetism and spin splitting", "method": {"name": "r²SCAN", "program": "dft", "known_error": "Its classing of a given order agreed with a second analysis for all 137 antiferromagnets in our tests, so it is as sure as the calculated order and structure."}, "notes": ["The remaining notes are on the crystal's structure and ground state.", "r²SCAN can give a metal moments that are too large, or that the real one lacks, and can choose the wrong order."], "caution": "The crystal's structure or ground state is in some doubt; see the notes after the results.", "values": {"is_altermagnet": false, "largest_spin_moment_within_a_sphere_μB": 1.01}, "structure": {"cell": {"a": 4.509}, "sites": [["Cr", "6c", 0.25, 0, 0.5], ["Si", "2a", 0, 0, 0]], "relaxed_in": "r²SCAN", "starting_structure": "a measured one from the Crystallography Open Database"}, "ground_state": {"method": "r²SCAN", "program": "dft", "energy_above_hull_meV_per_atom": 0, "magnetic_order": "antiferromagnetic"}, "notes_on_the_results": {"notes": ["In the calculated order, spins are opposed in all of the Cr–Cr pairs at 2.25 Å and in half at 2.76 Å. The real crystal's pattern can be another.", "It isn't an altermagnet, since an inversion takes one spin's atoms to the other's, which makes the two spins' bands the same at every k-point. None of the orders that were searched is one.", "The remaining notes are on the crystal's structure and ground state.", "Learned potentials relaxed some other structures of this formula and put them higher, and DFT didn't calculate them, so one may still be lower.", "In its magnetic order, a distortion strains the crystal by up to 0.4%, which is averaged out in the structure that is given."]}}